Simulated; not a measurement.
{"material": "amorphous Ge₂₉As₂₁Te₄₂Se₈", "nominal_atomic_percent": {"As": 21.0, "Ge": 29.0, "Se": 8.0, "Te": 42.0}, "how_its_cells_were_made": "A learned potential (a NEP) cooled 6 melts of about 100 atoms (starting temperature 1200 K) at 0.7 K/ps, under 0.3 GPa, and another, PET-MAD, annealed them. VASP, in r²SCAN+rVV10 without spin, then relaxed each glass's atoms and volume at 0 K. The melts were cooled under a load, which was chosen to bring six trial glasses near their measured densities. So fast a quench leaves more disorder than a real glass has, and the composition may really crystallise or unmix.", "cell": "Number 3 of 6. One cell's values scatter about the glass's.", "atoms_in_the_cell": {"As": 20, "Ge": 28, "Se": 8, "Te": 41}, "structure": {"method": "A learned potential's quench, last relaxed in r²SCAN+rVV10 by our DFT code.", "cubic_cell_side_angstrom": 14.406, "positions_angstrom": {"As": [[0.22, 10.39, 9.95], [0.25, 14.39, 2.84], [1.92, 6.82, 5.78], [2.5, 0.04, 1.7], [3.5, 9.29, 13.6], [11.0, 10.39, 12.3], [11.56, 14.05, 13.11], [14.33, 8.37, 5.91], [8.98, 4.7, 0.33], [9.77, 12.34, 13.06], [10.85, 4.31, 3.38], [9.27, 1.41, 2.2], [1.72, 0.47, 13.79], [11.57, 9.2, 5.18], [6.0, 3.12, 7.62], [5.37, 8.57, 6.63], [11.44, 2.38, 4.81], [13.0, 7.56, 3.98], [8.42, 13.48, 2.01], [0.51, 9.93, 4.02]], "Ge": [[7.14, 10.64, 8.98], [13.62, 7.9, 10.61], [2.09, 1.21, 8.28], [8.67, 2.29, 14.33], [10.22, 9.88, 3.25], [11.1, 5.1, 13.42], [11.71, 9.8, 0.22], [13.17, 11.46, 11.62], [5.09, 3.11, 0.19], [8.79, 12.69, 10.83], [7.52, 5.57, 12.95], [5.87, 9.01, 14.39], [5.34, 7.27, 10.99], [4.04, 3.28, 6.15], [4.08, 2.94, 10.97], [9.96, 14.14, 7.47], [0.89, 1.72, 4.6], [7.05, 1.86, 3.17], [10.42, 4.94, 9.79], [0.5, 12.56, 7.21], [8.9, 12.79, 4.34], [13.09, 4.0, 2.31], [7.33, 2.37, 5.63], [11.72, 5.8, 5.12], [2.3, 8.21, 3.75], [1.45, 5.13, 10.1], [10.06, 1.43, 12.43], [4.02, 11.63, 14.25]], "Se": [[9.45, 11.42, 8.86], [5.19, 5.23, 13.41], [1.99, 3.48, 7.25], [8.12, 10.52, 4.16], [6.06, 3.83, 2.23], [6.61, 11.69, 11.05], [6.34, 11.34, 0.4], [2.61, 12.02, 1.74]], "Te": [[3.89, 9.56, 11.02], [4.57, 5.55, 4.99], [6.44, 1.3, 13.35], [14.26, 9.17, 0.06], [13.15, 1.56, 1.34], [1.03, 4.4, 3.43], [12.96, 11.01, 8.0], [8.58, 0.83, 10.35], [1.25, 2.5, 10.6], [7.48, 13.88, 6.26], [7.35, 5.15, 5.21], [11.29, 13.14, 5.26], [10.94, 6.99, 11.56], [6.99, 8.01, 8.9], [9.69, 2.63, 6.74], [4.97, 1.13, 8.98], [3.97, 5.29, 9.4], [13.31, 5.62, 0.29], [6.07, 7.62, 2.19], [10.01, 7.38, 6.29], [12.54, 13.79, 10.7], [14.0, 0.59, 6.81], [1.08, 6.73, 12.1], [2.03, 6.57, 1.75], [2.5, 2.95, 14.28], [5.46, 11.16, 7.09], [14.06, 6.21, 8.57], [7.85, 4.52, 10.59], [4.6, 9.48, 3.58], [5.92, 13.97, 2.74], [10.14, 8.06, 1.39], [1.87, 12.66, 9.39], [12.92, 3.93, 6.48], [3.71, 13.62, 12.57], [11.78, 3.23, 11.65], [7.78, 8.22, 12.77], [2.94, 8.54, 7.49], [1.92, 11.93, 5.08], [0.13, 11.84, 13.81], [11.64, 11.72, 2.01], [3.48, 1.02, 4.95]]}}, "density": {"method": "The volume that VASP's r²SCAN+rVV10 gave after the learned potential's quench.", "known_error": "It was about 4% under the measured density in 32 chalcogenide glasses and films.", "g_per_cm3": 5.22}, "thermal_conductivity": {"method": "Calculated by the harmonic theory of Allen and Feldman, in r²SCAN+rVV10 without spin, by our plane-wave PAW DFT code. That relaxed the cell's atoms again at its volume, to 0.003 eV/Å, and found its force constants by perturbation theory, at 300 eV and Γ. They were interpolated to 4×4×4 wavevectors, with the long-ranged forces of the Born charges. A mode's diffusivity sums its couplings to the others by the heat flux, and we gave that sum's delta function a Gaussian's standard deviation of 0.36 meV, which is four spacings of the lower half of the modes. The modes have Bose–Einstein statistics, and the structure is frozen at every temperature. Anharmonicity, the long free paths of sound waves, any electrons' heat and a film's interfaces are left out.", "known_error": "It usually reads low, and it failed its check on changes. For about 35 chalcogenide glasses and films at room temperature, it gave a median of about 0.75 of the measured value, and 0.6 to 1.15 for eight in ten. Most bulk selenides read about 0.7, as did Ge₂Sb₂Te₅, the best-measured film, while one laboratory's films and two Te-rich glasses mostly read high. It followed the changes among bulk Ge–Ga–Se glasses, but among like tellurides it did worse than assuming none. Other temperatures are unchecked, and many such glasses soften or crystallise below 600 K.", "at_300_k_w_per_m_k": 0.134, "along_x_y_and_z_at_300_k_w_per_m_k": [0.122, 0.151, 0.128], "by_temperature_w_per_m_k": {"100 K": 0.124, "150 K": 0.13, "200 K": 0.132, "250 K": 0.133, "300 K": 0.134, "400 K": 0.134, "500 K": 0.135, "600 K": 0.135}}, "dielectric_response": {"method": "Perturbation theory in r²SCAN+rVV10 by our DFT code, on one shifted k-point, with the ions' part from the harmonic modes at Γ. One soft mode can dominate that part in a cell.", "known_error": "These weren't checked against measurements, and defect levels in a quenched cell's gap can inflate them. In 99 chalcogenide cells the electronic constant was a median 6% above that of a method in VASP, and the static one 9%. In this cell, the program warned that the k-points may be too few for this response.", "electronic_dielectric_constant": 14.1, "static_dielectric_constant": 20.9, "mean_born_charges_e": {"As": 0.17, "Ge": 2.12, "Se": -1.9, "Te": -1.16}}, "run_times": ["r²SCAN+rVV10 relaxation, perturbation theory with a field and Allen–Feldman sums in our DFT code (97 atoms): 1,084 s on 16 vCPUs (AMD EPYC)."]}